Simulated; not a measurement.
{"formula": "TaNb2Sn", "space_group": "P4_2/mmc", "property": "phonon-limited electrical resistivity", "method": {"name": "Harmonic phonons and their coupling to the electrons by linear response in r²SCAN, without spin–orbit coupling, and then the Boltzmann equation, whose result our own script scales to the converged plasma energy", "program": "dft", "known_error": "In our tests it gave 0.35 to 1.6 times the measured resistivities of 37 compounds, and typically 0.85 times."}, "notes": ["Ta and Nb are ordered here on sites with like surroundings, over which a real sample may mix them at random. The resistivity is the ordered model's. Scattering by disorder is left out, and can far outweigh the phonons', so the disordered alloy's may be many times higher.", "The mesh of phonons stands for a supercell 16 Å wide. The electrons' smearing of 0.4 eV, with which the phonons were calculated, can hide a weak charge-density wave. For the sums over the Fermi surface, the phonons and their coupling were interpolated onto a much denser mesh.", "The resistivity that is given without an axis is the inverse of the conductivity's mean over directions, the mean free path is a mean too, and the plasma energy a root mean square.", "In our tests on 20 superconductors, λ in r²SCAN was typically 1.5 times the value inferred from experiment."], "caution": "Some of these results are doubtful; see the notes after them.", "values": {"resistivity_300K_microohm_cm": 130, "resistivity_by_axis_300K_microohm_cm": {"a": 130, "c": 120}, "resistivity_rise_300K_percent_per_K": 0.35, "resistivity_77K_microohm_cm": 24, "resistivity_of_8nm_wire_along_best_of_three_axes_300K_microohm_cm": 130, "current_weighted_mean_free_path_300K_nm": 1.1, "drude_lifetime_300K_fs": 2.9, "electronic_thermal_conductivity_by_wiedemann_franz_300K_W_per_m_K": 5.7, "plasma_energy_eV": 3.6, "plasma_energy_by_axis_eV": {"a": 3.5, "c": 3.7}, "root_mean_square_fermi_speed_1e6_m_per_s": 0.28, "states_of_both_spins_at_fermi_level_per_eV_per_atom": 1.14, "electron_phonon_coupling_lambda": 1.4, "transport_electron_phonon_coupling": 1.46, "phonon_energy_below_which_half_of_the_transport_coupling_lies_meV": 13, "phonon_energy_below_which_half_of_the_resistivity_at_77K_lies_meV": 10}, "structure": {"cell": {"a": 5.257, "c": 5.386}, "sites": [["Ta", "2e", 0, 0, 0.25], ["Nb", "4k", 0.2416, 0.5, 0.5], ["Sn", "2c", 0, 0.5, 0]], "relaxed_in": "r²SCAN", "starting_structure": "a calculated one from the Open Quantum Materials Database"}, "ground_state": {"method": "r²SCAN", "program": "dft", "energy_above_hull_meV_per_atom": 0, "magnetic_order": "none"}, "notes_on_the_results": {"notes": ["The density of states is averaged over much less than 0.1 eV, and a mean over that range differs from it.", "In μΩ cm, the resistivity is 1207 times the transport coupling, λ_tr, over the square of the plasma energy in eV, times 0.97 for how fully 300 K excites the phonons, and times 0.97 for the rest: the current favours the states that scatter least, and the bands change within kT of the Fermi level. The rise with temperature and the value at 77 K are by Ziman's formula, which at 77 K lay 10 to 80% above the full Boltzmann equation in our tests.", "The mean free path is so short that a real crystal's resistivity would begin to saturate, below the value given. The wire is a square one along c, the best of three directions at right angles, whose walls scatter every electron diffusely. Wires in other directions may differ: in our two tests on cubic metals, they gave up to 7% more in NiAl, and about twice as much in ReO₃.", "The mean free path isn't scaled to the converged plasma energy, and its convergence with the mesh for the Fermi surface wasn't checked. With an eighth of the points on the mesh for the Fermi surface, the resistivity comes out 13% lower, and changes by up to 14% along single directions, and the wire's differs by 5%. That is usually mostly the coarser mesh's own error, and no error bar. The full mesh's density of states is within 3% of the converged one. The phonons' own mesh wasn't refined. The phonons were calculated directly at none of the wavevectors that would double the primitive cell, so an instability there could be missed.", "Its λ is over 1.3, and one so large is often overstated. In our test, three compounds with one got about two to four times the λ that measurements give. The resistivity rises with λ. Spin fluctuations are left out, and if they are strong here they would add to the resistivity. Spin–orbit coupling is left out, which may matter with Ta."]}, "run_times": {"this_property": ["r²SCAN single point, 2 runs (8 atoms): 5 s (54 k-points) and 15 s (588 k-points) on 4 vCPUs (Intel Xeon 6975P-C).", "r²SCAN relaxation (8 atoms, 250 k-points, 2 steps): 12 s on 4 vCPUs (Intel Xeon Platinum 8488C).", "r²SCAN DFPT electron–phonon coupling with its ground state, Boltzmann resistivity and Eliashberg equations (8 atoms, 6×6×6 k-mesh, 3×3×3 q-mesh, 16×16×16 fine k- and q-mesh): 56 min on 60 vCPUs (Intel Xeon).", "Together these used 56 vCPU-hours."]}}